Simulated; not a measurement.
{"material": "perovskite BaZrO₃ with 2 interstitial H and 1 Ba vacancy in 8 formula units, in the lowest arrangement found, stress-free", "wanted": "its permittivity, soft modes and gap, as a capacitor's dielectric", "series": ["perovskite BaMO₃ with 2 interstitial H and 1 Ba vacancy in 8 formula units, in the lowest arrangement found, stress-free: M changes", "perovskite AZrO₃ with 2 interstitial H and 1 A vacancy in 8 formula units, in the lowest arrangement found, stress-free: A changes"], "method": "Plane-wave PAW DFT in VASP 6.6.1 (a patched build, r10), at 0 K and without spin, in a neutral periodic cell, Ba₇Zr₈H₂O₂₄. It has a cutoff of 600 eV, mostly the GW potentials, a correction for Pulay stress, and 8 k-points, moved a quarter of a step off Γ. The learned potential PET-MAD relaxed all 144 distinct arrangements of the added and missing atoms. It then searched for distortions from 222 shaken starts, and PBEsol relaxed its lowest 3 minima and went on from the lowest. The arrangements had two searches, of which the second and longer favoured symmetric ones, and replaced the first only if PBEsol put it 3 meV per formula unit lower. Each functional relaxed the atoms and the lattice itself, and went on downhill wherever a vibration at Γ was unstable, alone or with a strain, whose stiffness was taken from the learned potential. So only distortions with this cell's period were tried. Force constants are by central differences: along all 120 directions in PBEsol, and along the soft and polar ones (28 in r²SCAN+rVV10 and 28 in the LDA) in the others, with PBEsol's between the rest. Optical permittivities and Born charges are by perturbation theory, which VASP doesn't have for meta-GGAs. So each permittivity that is labelled r²SCAN+rVV10 has that functional's structure and forces, but PBEsol's optical part and Born charges on that structure. For fields of 1 MV/cm, the atoms are relaxed at fixed strain under the field's forces on their zero-field Born charges, with the symmetry that the field leaves. Gaps are on a finer mesh through Γ. A hybrid's is for the r²SCAN+rVV10 structure, as PBEsol's gap there plus the hybrid's change from it on a coarse mesh. The dielectric-dependent hybrid is PBE0 with its share of exact exchange set to 1 over PBEsol's mean optical permittivity there.", "definitions": "Permittivities are relative and at fixed strain, for one domain with classical ions at 0 K, and have no part from moving walls, hopping defects or carriers. a, b and c are the conventional axes of the ideal perovskite structure, as this cell deforms them. Where it shears them, values along a, b and c are along the three perpendicular directions that lie nearest to them. A mean is a third of the trace. A numerical range is for every force constant being 0.1 eV/Å² stiffer or softer, and a permittivity is given as over a value where a direction that carries a dipole is too flat to resolve. The permittivity between two fields is the change in electric displacement over the change in field, each applied to the relaxed cell. An axis's soft mode is the lowest transverse vibration that gives at least a tenth of the ions' permittivity along it, or else the one that gives most. Where several give about a tenth, a slight change in the forces can change which that is. A negative frequency is an imaginary one. A polar distortion is one that allows a polarisation which the ions on their ideal sites wouldn't, and may be only a dopant's off-centring. Shifts are from the nearest ideal sites, less the anions' mean shift. Their polarisation has no part from the electrons, and includes that of the atoms that move around a dopant or vacancy, which isn't ferroelectricity. Space groups hold within 0.012 Å, and coordinations are Hoppe's effective ones. A cell's framework is the bonds of the cations on Zr's sites, up to 1.3 times each one's mean length. The cell counts as its phase while it keeps most of the ideal framework's bonds, gains few others, and keeps roughly its shape, so it may be tilted, distorted, or rebuilt around a dopant.", "known_errors": ["Against measurements, where the first method is judged by marks that were set beforehand. In these checks alone, a cell with any polar distortion counts as having a 1/ε of 0, since none of the measured crystals is ferroelectric.", "1/ε of zirconates, hafnates, scandates and like perovskites at room temperature, in r²SCAN+rVV10, PBEsol and the LDA: 22 values are off by a mean 10%, 13% and 11%, or with signs −2.5%, −8% and −2.3% (mark 20%). That passes.", "1/ε between undoped oxides or their axes, in r²SCAN+rVV10, PBEsol and the LDA: 20 changes are off by 23%, 24% and 26% of their mean size (mark 50%); the sign is right in 20, 20 and 20 of 20 (mark 80%). That passes. Scored again afterwards, with each polar cell's own permittivity: 20 changes are off by 24%, 26% and 26% of their mean size; the sign is right in 20, 19 and 20 of 20.", "1/ε with doping or alloying, in rutile, perovskites and MgO, where Al in rutile has only a sign, in r²SCAN+rVV10, PBEsol and the LDA: 7 changes are off by 132%, 122% and 136% of their mean size (mark 50%); the sign is right in 8, 5 and 7 of 10 (mark 80%). That misses. Scored again afterwards, with each polar cell's own permittivity: 7 changes are off by 62%, 72% and 63% of their mean size; the sign is right in 8, 6 and 7 of 10.", "The permittivity in a field has no check against measurements for such oxides.", "Undoped oxides' soft modes at room temperature, in r²SCAN+rVV10, PBEsol and the LDA: 11 values are off by a mean 17%, 27% and 15%, or with signs −14%, −27% and −9% (mark 15%). That misses.", "Undoped oxides' lattice constants at room temperature, in r²SCAN+rVV10, PBEsol and the LDA: 12 values are off by a mean 0.2%, 0.3% and 1.2%, or with signs −0.2%, −0.3% and −1.2% (mark 0.5%). That passes.", "Undoped oxides' optical permittivity, which for the first method is PBEsol's on its structure, in r²SCAN+rVV10, PBEsol and the LDA: 7 values are off by a mean 15%, 16% and 15%, or with signs 15%, 16% and 15% (mark 10%). That misses.", "Undoped oxides' gaps, mostly optical ones, in HSE06, the dielectric-dependent hybrid, r²SCAN+rVV10, PBEsol and the LDA: 18 values are off by a mean 8%, 6%, 29%, 42% and 40%, or with signs −2.6%, 3.0%, −29%, −42% and −40% (mark 10%); 11 changes are off by 38%, 20%, 38%, 48% and 43% of their mean size (mark 50%); the sign is right in 10, 11, 10, 9 and 10 of 11 (mark 80%). That passes.", "A ferroelectric cell's permittivity is that of one frozen domain. So a dopant or strain that makes it more polar can lower it here, and yet raise it at room temperature, by bringing the Curie point nearer. No such permittivity has a check against measurements.", "A finer k-mesh moved a soft mode's force constant by up to 0.1 eV/Å² in rutile, anatase and SrTiO₃, which is about 3% of a permittivity of 100, and 30% of one of 1,000. Equivalent axes can differ by as much. Four cases were repeated whole on finer meshes, which moved their gaps by under 1%.", "In the first 63 repeats in Quantum ESPRESSO, with other potentials, PBEsol's 1/ε differed by a median 3%. Soft crystals differed more: KTaO₃'s permittivity was about 330 here and 2,500 there, and BaO's 109 and 75.", "A doped cell is one arrangement, and not an average over them. So the arrangement, and the cell's shape, can decide the sign of a change, and of a trend with the share.", "The learned potential slightly favours polar forms. Of the first 135 cells that were searched again from another seed, two ended lower, by 1 and 4 meV per formula unit. "], "doubts": ["Some of these results are doubtful; see the notes after them."], "static_permittivity_along_a_b_c": {"r²SCAN+rVV10": [39.1, 33.3, 35.7]}, "mean_static_permittivity": {"r²SCAN+rVV10": 36.0}, "its_share_of_the_ions'_permittivity": {"r²SCAN+rVV10": [0.1, 0.25, 0.11]}, "gap_eV": {"r²SCAN+rVV10": 3.77, "HSE06": 4.8, "dielectric-dependent hybrid": 5.2}, "dielectric-dependent_hybrid's_share_of_exact_exchange": 0.211, "space_group": {"r²SCAN+rVV10": "Pmm2, whose arrangement is itself polar", "PBEsol": "Pmm2, whose arrangement is itself polar", "LDA": "Pmm2, whose arrangement is itself polar"}, "a_b_c_A": {"r²SCAN+rVV10": [4.164, 4.184, 4.223]}, "angles_deg": {"r²SCAN+rVV10": [90.0, 90.0, 90.0]}, "volume_per_formula_unit_A3": {"r²SCAN+rVV10": 73.57}, "mean_polar_shift_of_Zr_along_a_b_c_A": {"r²SCAN+rVV10": [0.0, 0.058, 0.0]}, "polarisation_of_the_ions'_shifts_by_formal_charges_uC_per_cm2": {"r²SCAN+rVV10": 7.8}, "mean_angle_at_the_anions_that_join_octahedra_deg": {"r²SCAN+rVV10": 168.3}, "what_explains_them_in_r²SCAN+rVV10": {"by_element": {"Ba": {"mean_bond_A": 2.912, "shortest_bond_A": 2.768, "coordination": 11.0, "largest_shift_A": 0.18}, "Zr": {"mean_bond_A": 2.1, "shortest_bond_A": 2.041, "coordination": 5.9, "largest_shift_A": 0.1}, "O": {"largest_shift_A": 0.42}, "H": {"mean_bond_A": 0.969, "shortest_bond_A": 0.969, "coordination": 1.0, "largest_shift_A": 0.91}}, "framework's_bonds": {"ideal": 48, "lost": 0, "new": 0}, "valence_edge": {"over_the_mean_potential_at_the_oxygen_cores_eV": 121.91, "elements'_shares": {"O": 0.99}}, "conduction_edge": {"over_the_mean_potential_at_the_oxygen_cores_eV": 125.68, "elements'_shares": {"Zr": 0.88, "O": 0.07, "Ba": 0.05}}}, "changes": {"from": "perovskite BaZrO₃, stress-free", "1000 over the mean static permittivity": {"r²SCAN+rVV10": 7.2, "methods_agree_on_the_sign": "yes"}, "the permittivity between fields of ±1 MV/cm along the most polarisable axis": {"r²SCAN+rVV10": -9.5, "methods_agree_on_the_sign": "yes"}, "the gap, in eV": {"r²SCAN+rVV10": 0.03, "HSE06": 0.05, "dielectric-dependent hybrid": 0.13, "methods_agree_on_the_sign": "too close to tell"}}, "r²SCAN+rVV10_structure": {"cell_A": [[8.329, 0.0, 0.0], [0.0, 8.368, 0.0], [0.0, 0.0, 8.445]], "fractional_positions": {"Ba": "0.0000 0.9999 0.0000; 0.0000 0.9891 0.5000; 0.0000 0.5113 0.0000; 0.0000 0.5185 0.5000; 0.5000 0.9928 0.5000; 0.5000 0.5100 0.0000; 0.5000 0.5116 0.5000", "Zr": "0.2499 0.2518 0.2608; 0.2499 0.2518 0.7392; 0.2529 0.7562 0.2458; 0.2529 0.7562 0.7542; 0.7501 0.2518 0.2608; 0.7501 0.2518 0.7392; 0.7471 0.7562 0.2458; 0.7471 0.7562 0.7542", "O": "0.2929 0.2205 0.0000; 0.0000 0.2517 0.2126; 0.2419 0.0020 0.2669; 0.2164 0.2624 0.5000; 0.0000 0.2517 0.7874; 0.2419 0.0020 0.7331; 0.2347 0.7538 0.0000; 0.0000 0.7465 0.2599; 0.2497 0.4968 0.2334; 0.2545 0.7387 0.5000; 0.0000 0.7465 0.7401; 0.2497 0.4968 0.7666; 0.7071 0.2205 0.0000; 0.5000 0.2541 0.2870; 0.7581 0.0020 0.2669; 0.7836 0.2624 0.5000; 0.5000 0.2541 0.7130; 0.7581 0.0020 0.7331; 0.7653 0.7538 0.0000; 0.5000 0.7390 0.2535; 0.7503 0.4968 0.2334; 0.7455 0.7387 0.5000; 0.5000 0.7390 0.7465; 0.7503 0.4968 0.7666", "H": "0.3590 0.1252 0.0000; 0.6410 0.1252 0.0000"}}, "notes_on_the_results": {"doubts": ["In the LDA a vibration that carries a dipole is so soft that the static permittivity along a (the most polarisable axis in PBEsol) is uncertain by more than 20%."]}, "run_times": ["a search with the learned potential PET-MAD (41 atoms): 409 s on 16 vCPUs (AMD EPYC).", "a search with the learned potential PET-MAD (41 atoms): 416 s on 32 vCPUs (Intel Xeon).", "PBEsol relaxation in VASP, 4 runs (41 atoms): 373 to 492 s each on 32 vCPUs (AMD EPYC, Intel Xeon).", "PBEsol forces on displaced atoms in VASP, 5 runs (41 atoms): 1,314 to 1,875 s each on 32 vCPUs (AMD EPYC, Intel Xeon).", "r²SCAN+rVV10 relaxation in VASP, 2 runs (41 atoms): 1,415 to 1,560 s each on 32 vCPUs (Intel Xeon).", "PBEsol permittivity and Born charges by perturbation theory in VASP, 2 runs (41 atoms): 1,949 to 2,207 s each on 32 vCPUs (AMD EPYC, Intel Xeon).", "r²SCAN+rVV10 forces on displaced atoms in VASP, 6 runs (41 atoms): 1,056 to 2,600 s each on 32 vCPUs (AMD EPYC, Intel Xeon).", "r²SCAN+rVV10 relaxation under constant forces in VASP, 2 runs (41 atoms): 802 to 1,583 s each on 32 vCPUs (AMD EPYC, Intel Xeon).", "r²SCAN+rVV10 levels on a fine mesh in VASP (41 atoms): 828 s on 32 vCPUs (Intel Xeon).", "PBEsol relaxation under constant forces in VASP (41 atoms): 586 s on 32 vCPUs (AMD EPYC).", "PBEsol levels on a fine mesh in VASP, 2 runs (41 atoms): 713 to 743 s each on 32 vCPUs (AMD EPYC).", "LDA relaxation in VASP (41 atoms): 528 s on 32 vCPUs (AMD EPYC).", "LDA forces on displaced atoms in VASP, 4 runs (41 atoms): 193 to 970 s each on 32 vCPUs (AMD EPYC, Intel Xeon).", "LDA permittivity and Born charges by perturbation theory in VASP (41 atoms): 2,579 s on 32 vCPUs (Intel Xeon).", "LDA relaxation under constant forces in VASP (41 atoms): 410 s on 32 vCPUs (Intel Xeon).", "LDA levels on a fine mesh in VASP (41 atoms): 648 s on 32 vCPUs (AMD EPYC).", "HSE06 single point in VASP (41 atoms): 930 s on 32 vCPUs (AMD EPYC).", "dielectric-dependent hybrid single point in VASP (41 atoms): 740 s on 32 vCPUs (Intel Xeon)."]}